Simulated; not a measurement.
{"material": "amorphous SiO₂/largely crystalline HfO₂ with an oxide layer of 50% Ta and 50% V", "family": "dipole layers between amorphous silica and largely crystalline hafnia", "design": {"dopant": "Ta", "codopant": "V", "share": 50}, "added_cations_1e14_per_cm2": {"Ta": 3.63, "V": 3.63}, "method": "Learned potentials made this structure. NEP89 quenched the two films, and PET-MAD relaxed them, and then, with every mass set to 25 u, melted the middle of the stack at 5000 K, held it at 3200 K for 4.5 ps, cooled it to 1400 K in 9 ps and then to 100 K, and relaxed it. r²SCAN at 500 eV (PAW, Γ point, dipole correction) then relaxed it for up to 12 steps, towards 0.12 eV/Å. Atoms tagged 0 stayed where the potentials put them, and those tagged 2 moved as one body. The undoped stacks' and crystalline oxides' values were calculated beforehand in the DFT code, with the same PAW files. A threshold shift is the vacuum step of a blank, which is the same stack with a layer of HfO₂, less this stack's.", "check_against_measurements": "This method missed its check: for six elements, differences between mean shifts were 0.32 V off, where 0.25 was allowed and predicting no change gives 0.44. That supports a large change's direction, and not its size. The other quantities are unchecked. No measured shift was compared for V.", "limits": "There is no silicon channel, gate metal or fixed charge, and the layer was put at the interface by hand. The potentials have no explicit long-range electrostatics. PET-MAD's energies favour large dipoles more than r²SCAN's do, so it probably exaggerates differences between layers. The slab's free faces can set its gap. The melt's height is fixed by an assumed volume for each oxide, which the added thickness mostly repeats.", "note": "This is one small glass. Its step scatters from glass to glass by 0.6 to 1.2 V, depending on the layer, so only the mean of many is a prediction. A state's shares are as the DFT code divides it among the atoms, and another division would give other shares.", "zero_of_the_shifts": "The blank only adds HfO₂ to HfO₂, which should shift nothing, yet its vacuum step lies 0.26 ± 0.05 V from that of the stack with no layer, for an unknown cause. So the zero of these shifts is unsure by about that much, and those from the blank were mostly more negative than the measured ones.", "threshold_shift_of_all_cells_V": {"mean": -0.324, "standard_error": 0.056, "cells": 124, "mean_from_the_stack_with_no_layer": -0.07}, "r2SCAN": {"vacuum_step_hafnia_less_silica_eV": -1.287, "slab_gap_eV": 1.989, "highest_filled_state_shares": {"O": 0.95, "Si": 0.0, "Hf": 0.05, "Ta": 0.0, "V": 0.0}, "lowest_empty_state_shares": {"O": 0.27, "Si": 0.02, "Hf": 0.01, "Ta": 0.0, "V": 0.7}, "threshold_shift_V": -0.358, "largest_force_left_eV_per_angstrom": 0.113, "dopants": {"Ta": {"effective_coordination_number": 5.01, "oxygen_bond_angstrom": 1.949, "share_of_its_oxygens_on_Si": 0.0, "share_of_its_oxygens_on_Hf": 0.63}, "V": {"effective_coordination_number": 3.92, "oxygen_bond_angstrom": 1.725, "share_of_its_oxygens_on_Si": 0.31, "share_of_its_oxygens_on_Hf": 0.38}}, "Si_O_Si_bridges": 45, "oxygens_on_one_Si": 6, "O_O_bonds": 0}, "structure_from_the_learned_potentials": {"cell_angstrom": [10.5, 10.5, 30.0], "elements": "O O O O O O Si Si Si O O O Si O Si Si Si Si O O O O O Si O O O Si O O Si O O O Si O O O Si O O Si O O O O O Si Si O Si O O O O O Si O O Si O Si O Si Si Si O O Si O O O O Hf Hf O Hf Hf O O Hf O O O Hf O O O O O O O Hf O Hf O O O O O Hf Hf O O O Hf Hf Hf O Hf O Hf O O O Hf O Hf O O O O O Hf O O O O O Hf O O Hf O Hf O O O Hf O O Hf Hf O O O Ta Ta V O O O O O O Ta O O O O V V O O V O O O Ta O O O", "tags": "1100110000001101000110000111010110110110110000010000101110000101010101111222211212222121212221212122212221121111211212122121111222121111111122121111111111111111111111111111", "positions_angstrom": [[0.019, 6.066, 12.325], [3.776, 5.048, 10.638], [2.245, 6.961, 6.055], [9.739, 0.756, 5.269], [9.607, 1.737, 9.764], [7.574, 10.342, 9.733], [4.377, 3.445, 6.837], [8.325, 4.834, 6.617], [2.793, 5.748, 6.984], [3.972, 4.904, 6.204], [1.731, 2.239, 8.907], [9.006, 8.667, 5.596], [4.838, 0.01, 12.364], [4.753, 6.322, 12.676], [6.05, 4.673, 8.845], [8.467, 0.887, 10.604], [5.438, 9.182, 6.673], [8.047, 7.608, 6.394], [8.058, 1.578, 7.04], [1.095, 1.016, 11.276], [5.203, 0.014, 10.776], [2.16, 9.079, 7.806], [0.265, 2.458, 6.845], [9.608, 6.411, 8.628], [4.755, 3.789, 8.397], [7.063, 3.923, 9.828], [10.273, 7.914, 14.892], [0.307, 10.032, 11.421], [3.973, 8.956, 5.998], [8.611, 4.244, 11.952], [6.451, 1.424, 6.917], [7.49, 1.927, 11.401], [5.944, 4.034, 12.125], [10.213, 9.863, 7.476], [9.94, 4.917, 11.311], [0.462, 3.712, 10.844], [1.187, 9.284, 5.398], [5.653, 6.151, 9.394], [3.57, 2.482, 13.658], [9.506, 5.06, 7.73], [9.459, 5.907, 10.128], [4.52, 4.822, 12.078], [5.422, 9.258, 8.316], [1.712, 4.614, 7.456], [3.032, 2.526, 6.723], [6.487, 8.022, 6.267], [5.645, 2.652, 6.205], [4.067, 6.379, 9.721], [9.346, 2.083, 6.179], [3.34, 6.514, 8.296], [2.411, 8.58, 6.27], [6.914, 4.845, 7.464], [6.028, 0.266, 13.509], [8.411, 7.38, 8.002], [0.536, 9.427, 9.936], [9.263, 10.476, 11.672], [0.643, 2.184, 10.195], [0.404, 7.352, 8.399], [8.251, 6.157, 5.68], [1.647, 2.975, 7.478], [6.047, 0.08, 6.114], [3.777, 7.585, 12.32], [5.942, 1.275, 8.45], [7.277, 3.533, 11.369], [10.173, 9.781, 5.855], [5.989, 10.419, 9.347], [8.738, 3.546, 5.696], [4.319, 9.03, 12.747], [0.667, 8.96, 8.42], [3.482, 3.853, 12.819], [3.67, 7.628, 10.68], [3.758, 1.188, 12.683], [4.181, 8.073, 15.885], [2.099, 4.358, 23.199], [9.096, 4.352, 23.205], [0.348, 0.216, 22.907], [0.353, 6.941, 24.3], [7.323, 7.735, 20.614], [5.46, 6.807, 20.728], [7.35, 5.467, 22.92], [0.338, 2.827, 20.644], [7.35, 0.218, 22.914], [5.602, 5.798, 24.731], [0.332, 2.938, 22.716], [3.849, 1.688, 24.3], [9.048, 3.99, 21.101], [2.098, 0.548, 24.717], [6.936, 1.387, 16.164], [5.596, 2.986, 24.684], [1.024, 1.959, 18.827], [2.108, 8.241, 24.663], [3.866, 8.19, 22.712], [0.344, 1.69, 24.299], [3.843, 9.385, 19.055], [3.857, 6.943, 24.3], [2.145, 5.279, 17.291], [9.103, 8.238, 24.677], [7.316, 6.145, 19.227], [2.103, 5.801, 24.723], [2.091, 2.988, 24.666], [5.603, 9.603, 23.196], [2.059, 5.407, 19.406], [9.099, 0.543, 24.725], [3.852, 0.218, 22.905], [5.607, 8.24, 24.675], [7.45, 2.71, 20.507], [9.23, 5.498, 19.037], [5.602, 4.352, 23.208], [7.538, 3.944, 16.259], [3.906, 2.733, 20.624], [2.163, 9.363, 21.048], [5.416, 5.355, 19.188], [5.594, 0.543, 24.723], [7.293, 1.128, 18.932], [2.057, 6.868, 20.831], [7.347, 1.689, 24.307], [0.455, 2.996, 16.409], [9.098, 9.602, 23.198], [5.404, 5.8, 17.2], [9.106, 5.796, 24.729], [3.857, 2.939, 22.719], [1.84, 0.316, 17.164], [3.854, 5.465, 22.915], [5.555, 0.11, 19.52], [0.336, 9.825, 19.363], [5.773, 4.068, 20.927], [9.264, 1.421, 20.385], [9.09, 2.986, 24.683], [7.345, 2.936, 22.722], [2.101, 9.607, 23.192], [5.533, 9.326, 21.08], [0.349, 5.464, 22.914], [3.8, 7.988, 20.565], [2.066, 4.101, 21.114], [2.232, 0.219, 19.448], [1.791, 8.031, 16.798], [9.208, 6.826, 20.684], [9.472, 0.971, 17.508], [1.81, 4.359, 15.499], [3.707, 6.705, 18.832], [0.347, 8.189, 22.714], [7.355, 6.943, 24.306], [0.356, 8.103, 20.572], [7.356, 8.187, 22.717], [9.298, 8.901, 17.615], [4.963, 2.519, 14.589], [8.863, 10.313, 19.143], [2.866, 9.509, 16.023], [0.684, 7.224, 13.464], [2.411, 7.236, 13.133], [2.13, 9.758, 14.495], [3.948, 1.356, 19.096], [2.337, 2.567, 14.657], [5.702, 1.544, 20.908], [2.128, 1.576, 20.935], [3.771, 6.421, 16.693], [3.563, 5.285, 15.232], [0.445, 6.954, 18.828], [9.41, 6.044, 17.081], [0.884, 5.785, 14.609], [5.702, 1.045, 15.082], [0.531, 1.57, 17.26], [0.366, 4.333, 19.27], [7.208, 9.178, 19.142], [7.308, 2.897, 17.406], [3.699, 4.185, 19.264], [4.501, 0.221, 15.948], [8.395, 3.537, 18.726], [10.358, 7.622, 16.822], [8.974, 9.317, 20.933], [0.535, 8.798, 12.456], [5.956, 3.396, 18.299]]}, "structure_after_r2SCAN": {"cell_angstrom": [10.5, 10.5, 30.0], "elements": "O O O O O O Si Si Si O O O Si O Si Si Si Si O O O O O Si O O O Si O O Si O O O Si O O O Si O O Si O O O O O Si Si O Si O O O O O Si O O Si O Si O Si Si Si O O Si O O O O Hf Hf O Hf Hf O O Hf O O O Hf O O O O O O O Hf O Hf O O O O O Hf Hf O O O Hf Hf Hf O Hf O Hf O O O Hf O Hf O O O O O Hf O O O O O Hf O O Hf O Hf O O O Hf O O Hf Hf O O O Ta Ta V O O O O O O Ta O O O O V V O O V O O O Ta O O O", "tags": "1100110000001101000110000111010110110110110000010000101110000101010101111222211212222121212221212122212221121111211212122121111222121111111122121111111111111111111111111111", "positions_angstrom": [[0.132, 6.006, 12.347], [3.776, 4.966, 10.614], [2.245, 6.961, 6.055], [9.739, 0.756, 5.269], [9.656, 1.716, 9.748], [7.636, 10.332, 9.672], [4.377, 3.445, 6.837], [8.325, 4.834, 6.617], [2.793, 5.748, 6.984], [3.972, 4.904, 6.204], [1.731, 2.239, 8.907], [9.006, 8.667, 5.596], [4.981, -0.111, 12.339], [4.808, 6.188, 12.632], [6.05, 4.673, 8.845], [8.525, 0.854, 10.575], [5.438, 9.182, 6.673], [8.047, 7.608, 6.394], [8.058, 1.578, 7.04], [1.136, 1.041, 11.295], [5.291, -0.046, 10.754], [2.16, 9.079, 7.806], [0.265, 2.458, 6.845], [9.608, 6.411, 8.628], [4.755, 3.789, 8.397], [7.088, 3.919, 9.802], [10.452, 8.053, 14.752], [0.375, 10.05, 11.405], [3.973, 8.956, 5.998], [8.641, 4.239, 11.935], [6.451, 1.424, 6.917], [7.554, 1.899, 11.365], [5.975, 3.931, 12.091], [10.213, 9.863, 7.476], [9.973, 4.922, 11.31], [0.489, 3.717, 10.835], [1.187, 9.284, 5.398], [5.645, 6.136, 9.414], [3.695, 2.327, 13.641], [9.506, 5.06, 7.73], [9.488, 5.925, 10.139], [4.545, 4.695, 12.038], [5.422, 9.258, 8.316], [1.712, 4.614, 7.456], [3.032, 2.526, 6.723], [6.487, 8.022, 6.267], [5.645, 2.652, 6.205], [4.051, 6.323, 9.724], [9.346, 2.083, 6.179], [3.34, 6.514, 8.296], [2.411, 8.58, 6.27], [6.914, 4.845, 7.464], [6.217, 0.176, 13.42], [8.411, 7.38, 8.002], [0.568, 9.468, 9.914], [9.315, 10.439, 11.652], [0.673, 2.191, 10.199], [0.404, 7.352, 8.399], [8.251, 6.157, 5.68], [1.647, 2.975, 7.478], [6.047, 0.08, 6.114], [3.884, 7.49, 12.319], [5.942, 1.275, 8.45], [7.327, 3.501, 11.333], [10.173, 9.781, 5.855], [6.041, 10.405, 9.319], [8.738, 3.546, 5.696], [4.571, 8.878, 12.706], [0.667, 8.96, 8.42], [3.54, 3.67, 12.753], [3.648, 7.548, 10.7], [3.881, 1.033, 12.674], [4.591, 7.867, 15.795], [2.377, 4.138, 22.96], [9.374, 4.131, 22.966], [0.625, -0.004, 22.668], [0.63, 6.721, 24.061], [7.624, 7.512, 20.389], [5.754, 6.619, 20.51], [7.628, 5.246, 22.681], [0.594, 2.596, 20.409], [7.628, -0.003, 22.675], [5.879, 5.577, 24.492], [0.609, 2.718, 22.477], [4.126, 1.468, 24.061], [9.282, 3.784, 20.817], [2.375, 0.328, 24.478], [7.33, 1.378, 15.892], [5.874, 2.766, 24.445], [1.295, 1.779, 18.579], [2.385, 8.021, 24.424], [4.144, 7.97, 22.472], [0.621, 1.469, 24.06], [4.117, 9.181, 18.764], [4.135, 6.723, 24.06], [2.384, 5.061, 17.136], [9.38, 8.018, 24.438], [7.617, 5.874, 19.036], [2.381, 5.581, 24.484], [2.368, 2.768, 24.427], [5.88, 9.383, 22.956], [2.367, 5.196, 19.245], [9.376, 0.323, 24.486], [4.129, -0.003, 22.666], [5.885, 8.019, 24.436], [7.688, 2.52, 20.189], [9.557, 5.297, 18.833], [5.88, 4.132, 22.968], [7.653, 3.969, 16.119], [4.187, 2.525, 20.404], [2.475, 9.164, 20.807], [5.703, 5.143, 19.02], [5.871, 0.323, 24.484], [7.596, 0.878, 18.638], [2.358, 6.671, 20.648], [7.624, 1.469, 24.068], [0.56, 2.861, 16.249], [9.376, 9.382, 22.959], [5.592, 5.433, 16.996], [9.383, 5.576, 24.49], [4.134, 2.718, 22.479], [2.166, 0.108, 17.004], [4.132, 5.245, 22.676], [5.847, -0.094, 19.246], [0.626, 9.629, 19.192], [5.987, 3.878, 20.776], [9.524, 1.216, 20.117], [9.367, 2.766, 24.444], [7.622, 2.716, 22.483], [2.378, 9.387, 22.952], [5.799, 9.137, 20.818], [0.626, 5.244, 22.675], [4.096, 7.806, 20.326], [2.377, 3.876, 20.889], [2.509, 0.031, 19.218], [2.159, 7.783, 16.592], [9.513, 6.635, 20.458], [9.833, 0.68, 17.262], [1.892, 4.285, 15.382], [3.993, 6.5, 18.633], [0.624, 7.968, 22.475], [7.632, 6.723, 24.067], [0.665, 7.899, 20.35], [7.634, 7.967, 22.478], [9.667, 8.619, 17.45], [5.106, 2.351, 14.548], [9.15, 10.071, 18.907], [3.289, 9.318, 15.981], [0.795, 7.257, 13.42], [2.528, 7.207, 13.174], [2.642, 9.673, 14.43], [4.23, 1.157, 18.89], [2.486, 2.426, 14.667], [6.019, 1.333, 20.639], [2.38, 1.374, 20.705], [4.024, 6.217, 16.51], [3.649, 5.165, 15.007], [0.776, 6.731, 18.624], [9.695, 5.826, 16.883], [0.942, 5.893, 14.754], [5.982, 0.937, 14.998], [0.826, 1.389, 17.002], [0.674, 4.142, 19.108], [7.505, 8.93, 18.897], [7.669, 2.817, 17.176], [3.998, 3.962, 19.03], [4.96, 0.036, 16.019], [8.903, 3.274, 18.33], [10.705, 7.355, 16.6], [9.241, 9.106, 20.701], [0.698, 8.811, 12.4], [6.455, 3.186, 18.398]]}, "run_times": ["melt and quench of 2 cells with the learned potential PET-MAD, 64 runs (172 atoms): 1,992 to 7,139 s each on 4 vCPUs (AMD EPYC, Intel Xeon).", "r²SCAN relaxation, 128 runs (172 atoms): 123 to 1,000 s each on 16 vCPUs (AMD EPYC, Intel Xeon).", "HSE06 single point, 4 runs (172 atoms): 624 to 1,039 s each on 16 vCPUs (AMD EPYC, Intel Xeon)."]}